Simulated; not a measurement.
{"formula": "Fe2OBr2", "space_group": "Fddd", "property": "effective masses", "method": {"name": "r²SCAN+U without spin–orbit coupling or phonons, as the bare bands' conductivity masses, averaged over each edge's carriers at 300 K", "program": "The DFT code and BoltzTraP2 26.3.1", "known_error": "We have no test on magnets, whose masses depend strongly on the functional and the U."}, "notes": ["A carrier's mass is the harmonic mean over directions.", "The distance to the next band is the least at one k-point, among the states within 0.1 eV of the edge.", "The moments are held in their order, which a real crystal may have lost at 300 K. Another order, even of nearly the same energy, can halve or double a heavy mass.", "These masses can depend strongly on the U, and with the same U two codes differed by a quarter in one of our tests. Real carriers in such a crystal may hop as small polarons, which are left out.", "Coordinates of k are in the reciprocal axes of the conventional cell.", "The remaining notes are on the crystal's structure and ground state.", "In our tests on five chlorides and bromides, the gap in r²SCAN with a U was up to 1.5 eV too narrow.", "r²SCAN+U can choose the wrong magnetic order, or give one to a crystal that really has none."], "caution": "The crystal's structure or ground state is in some doubt; see the notes after the results.", "structure": {"origin_choice": 2, "cell": {"a": 6.649, "b": 10.247, "c": 11.043}, "sites": [["Fe", "16c", 0, 0, 0], ["O", "8a", 0.125, 0.125, 0.125], ["Br", "16f", 0.125, 0.4493, 0.125]], "relaxed_in": "r²SCAN+U (U = 2.5 eV on Fe)", "starting_structure": "a calculated one from the Alexandria database"}, "values": {"electron_mass_mₑ": 1.6, "electron_masses_by_direction_mₑ": {"along c": 1.1, "along a": 1.9, "along b": 2.5}, "electron_density_of_states_mass_mₑ": 2.6, "effective_density_of_conduction_states_at_300_K_per_cm3": 1e+20, "conduction_bottom_at": "zone-boundary point k = (0, 1, 0)", "distance_to_the_next_conduction_band_of_its_spin_eV": 0.12, "hole_mass_mₑ": 1.7, "hole_masses_by_direction_mₑ": {"along c": 0.88, "along b": 2.7, "along a": 3.5}, "hole_density_of_states_mass_mₑ": 2.5, "effective_density_of_valence_states_at_300_K_per_cm3": 9.8e+19, "valence_top_at": "zone-boundary point k = (0, 1, 0)", "distance_to_the_next_valence_band_of_its_spin_eV": 0.0}, "ground_state": {"method": "r²SCAN+U", "program": "dft", "energy_above_hull_meV_per_atom": 49, "magnetic_order": "antiferromagnetic"}, "notes_on_the_results": {"notes": ["The remaining notes are on the crystal's structure and ground state.", "The lowest calculated mixture of competing phases rests on the fitted energy of Fe, with which that metal's compounds are usually off by 0.1 eV for each of its atoms, and seldom by over 0.3. Alloys and other metal-rich compounds of Fe are left out in r²SCAN+U, and one of them might lower the mixture."]}, "run_times": {"this_property": ["r²SCAN+U single point with band energies, 5 runs (10 atoms, 6×6×6 k-mesh, spin-polarised): from 10 s (bands at 84 k-points) to 16 s (bands at 320 k-points) on 16 vCPUs (AMD EPYC), summing to 66 s.", "BoltzTraP2, band interpolation and Boltzmann transport (10 atoms, 10 bands, 609 irreducible k-points): 9 s on 4 vCPUs (AMD EPYC).", "Together these used 18 vCPU-minutes."]}}